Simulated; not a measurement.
{"formula": "Ba2InSb2", "space_group": "Cmc2_1", "property": "electric field gradients and quadrupole couplings", "method": {"name": "r²SCAN+rVV10", "program": "dft", "known_error": "In our tests on 74 crystals, 83 quadrupole couplings of various elements lay typically 10% from the measured ones, and within 25% four times in five, though small ones can be far off."}, "notes": ["The gradients are for atoms at rest. Vzz is the tensor's principal value of largest size. A coupling is the size of eQVzz/h, for the isotope's tabulated quadrupole moment Q (Stone, IAEA, INDC(NDS)-0833, 2021). A site's number counts its element's sites in the structure's order.", "Spin–orbit coupling is left out, which can move the gradients at and beside In and Sb. In our tests it moved some heavy elements' by next to nothing, and Bi's in Bi₂Se₃ by over half."], "caution": "Some of these results are doubtful; see the notes after them.", "structure": {"cell": {"a": 4.783, "b": 17.908, "c": 9.274}, "sites": [["Ba", "4a", 0, 0.0375, 0], ["Ba", "4a", 0, 0.1981, 0.3616], ["In", "4a", 0, 0.408, 0.145], ["Sb", "4a", 0, 0.1758, 0.7361], ["Sb", "4a", 0, 0.4451, 0.786]], "relaxed_in": "r²SCAN+rVV10", "starting_structure": "a calculated one from the Alexandria database"}, "values": {"sites": {"Ba1": {"Vzz_1e21_V_per_m2": 8.0, "asymmetry": 0.34, "isotope": "137Ba", "quadrupole_coupling_size_MHz": 45.6, "highest_NQR_line_MHz": 23.2}, "Ba2": {"Vzz_1e21_V_per_m2": 4.16, "asymmetry": 0.23, "isotope": "137Ba", "quadrupole_coupling_size_MHz": 23.8, "highest_NQR_line_MHz": 12.0}, "In": {"Vzz_1e21_V_per_m2": 3.83, "asymmetry": 0.26, "isotope": "115In", "quadrupole_coupling_size_MHz": 71.6, "highest_NQR_line_MHz": 11.9}, "Sb1": {"Vzz_1e21_V_per_m2": -21.5, "asymmetry": 0.62, "Vzz_axis": "at 85° to its shortest bond (to In)", "isotope": "121Sb", "quadrupole_coupling_size_MHz": 283, "highest_NQR_line_MHz": 79.5}, "Sb2": {"Vzz_1e21_V_per_m2": 30.9, "asymmetry": 0.41, "Vzz_axis": "at 20° to its shortest bond (to In)", "isotope": "121Sb", "quadrupole_coupling_size_MHz": 405, "highest_NQR_line_MHz": 118}}}, "ground_state": {"method": "r²SCAN+rVV10", "program": "dft", "energy_above_hull_meV_per_atom": 85, "magnetic_order": "none"}, "notes_on_the_results": {"notes": ["By Löwdin's projections, Sb1's p orbital along the axis of Vzz holds 1.42 electrons, and the two across it 1.17 each on average; Sb2's p orbital along the axis of Vzz holds 1.03 electrons, and the two across it 1.36 each on average. These counts move charge from anions to cations, so they compare only between sites with like neighbours, and to about 0.03 electron. In our tests such counts followed large changes of a gradient, but not always those of about 10%.", "At Ba1, Ba2 and In, a coarser mesh of k-points may change the gradient by up to a quarter, or by 0.04 × 10²¹ V/m² where it is small."]}, "run_times": {"this_property": ["r²SCAN+rVV10 single point with electric field gradients, 2 runs (10 atoms): 39 s (540 k-points) and 55 s (1,120 k-points) on 16 vCPUs.", "r²SCAN+rVV10 single point (10 atoms, 270 k-points): 36 s on 16 vCPUs (AMD EPYC).", "Together these used 35 vCPU-minutes."]}}